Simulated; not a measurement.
{"formula": "Tl2Au2P2Se6", "space_group": "C2/m", "property": "surface energy and band edges", "of": {"face": "(1 1 0)", "termination": "Se, with Tl at 0.21 Å beneath it as cut"}, "method": {"name": "r²SCAN+rVV10 on a slab, with HSE06 for the band edges that are marked so", "program": "dft", "known_error": "In our tests on ten faces, ionisation energies were on average 0.4 eV off in HSE06 and 0.8 in r²SCAN, and up to 1.1 and 1.7 too low (MgO), and seven faces' affinities 0.3 and 0.4 eV off on average, and up to 0.9 and 1.2; the surface energy is untested."}, "notes": ["The slab is bare and stoichiometric. A learned potential (PET-OMat) chose its cut and starting positions, from which r²SCAN+rVV10 relaxed it, with its middle held. A reconstruction may have been missed.", "The remaining notes are on the crystal's structure and ground state.", "Without spin–orbit coupling, a narrow gap in r²SCAN+rVV10 of a compound of Sb, Te, Hg or Tl can be too wide as well as too narrow."], "structure": {"cell": {"a": 12.248, "b": 7.163, "c": 8.363, "beta": 121.6}, "sites": [["Tl", "4i", 0.2186, 0, 0.7731], ["Au", "4g", 0, 0.2673, 0], ["P", "4i", 0.4664, 0, 0.3463], ["Se", "4i", 0.2598, 0, 0.1826], ["Se", "8j", 0.0604, 0.2435, 0.3262]], "relaxed_in": "r²SCAN+rVV10", "starting_structure": "a measured one from the Crystallography Open Database", "slab": {"atoms": 36, "thickness_A": 17.7, "surface_cell": {"a": 7.09, "b": 8.16, "gamma": 66.1}}}, "values": {"surface_energy_J_per_m2": 0.23, "ionisation_energy_eV": 5.31, "electron_affinity_eV": 4.19, "ionisation_energy_hse06_eV": 5.59, "electron_affinity_hse06_eV": 3.98, "gap_at_face_eV": 1.12, "tensile_surface_stress_averaged_over_directions_N_per_m": 0.1, "outer_atoms_move_out_from_slab_middle_A": {"Se": 0.08}}, "ground_state": {"method": "r²SCAN+rVV10", "program": "dft", "energy_above_hull_meV_per_atom": 0, "magnetic_order": "none"}, "notes_on_the_results": {"notes": ["The cut breaks 11.3 Tl–Se (3.53 to 3.63 Å) bonds per nm², besides 3.8 Au–Se (3.32 Å) contacts, for the two new faces together.", "The values leave out spin–orbit coupling, which takes the crystal's gap from 1.12 to 1.07 eV, and can move both band edges."]}, "run_times": {"this_property": ["The learned potential PET-OMat, first guess at the structure, which DFT may not use (12 atoms): 8 s on 4 vCPUs (Intel Xeon).", "The learned potential PET-OMat, screening and relaxations of candidate slabs, 3 runs (at most 128 atoms): from 86 s (1 face) to 4.8 min (14 faces) on 16 vCPUs (AMD EPYC), summing to 7.9 min.", "r²SCAN+rVV10 relaxation in a fixed cell, 8 runs (cell with vacuum): from 21 s (24 atoms, 6 k-points, 7 steps) to 46 s (60 atoms, 4 k-points, 7 steps) on 16 vCPUs (AMD EPYC), summing to 4.1 min.", "r²SCAN+rVV10 single point, 10 runs: from 9 s (24 atoms, 9 k-points, cell with vacuum) to 40 s (36 atoms, 16 k-points, cell with vacuum) on 16 vCPUs, summing to 3.1 min.", "r²SCAN+rVV10 single point, 6 runs: from 13 s (12 atoms, 42 k-points) to 39 s (24 atoms, 6 k-points, cell with vacuum) on 4 vCPUs (AMD EPYC), summing to 2.2 min.", "r²SCAN+rVV10 single point with band energies, 4 runs (cell with vacuum): from 30 s (36 atoms, 9 k-points, bands at 16 k-points) to 82 s (60 atoms, 6 k-points, bands at 17 k-points) on 16 vCPUs (AMD EPYC), summing to 3.5 min.", "r²SCAN+rVV10 single point with band energies, 2 runs (12 atoms, bands at 1 k-point): 9 s (3×3×3 k-mesh) and 14 s (60 k-points) on 4 vCPUs (AMD EPYC).", "HSE06 single point with band energies (12 atoms, 60 k-points, bands at 5 k-points): 34 s on 16 vCPUs (AMD EPYC).", "HSE06 single point, 4 runs (cell with vacuum): from 27 s (24 atoms, 4 k-points) to 90 s (36 atoms, 4 k-points) on 16 vCPUs (AMD EPYC), summing to 3.9 min.", "Together these used 6.3 vCPU-hours.", "These runs were for 4 cuts of its faces together."]}}